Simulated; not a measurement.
{"formula": "Na2BaPbSb2", "space_group": "Pmc2_1", "property": "Mössbauer parameters", "of": {"nucleus": "121Sb"}, "method": {"name": "r²SCAN+rVV10", "program": "dft", "known_error": "In our tests its isomer shifts missed 16 measured ones by 0.5 mm/s on average, and its quadrupole couplings missed 83 measured ones of various elements, three of them Sb's, by 10% in the median."}, "notes": ["The parameters are for atoms at rest. Velocities are for the γ ray of 37.13 keV. The coupling is eQVzz, for the ground level's tabulated quadrupole moment Q of −543 mb (Stone, IAEA, INDC(NDS)-0833, 2021). A site's number counts its element's sites in the structure's order.", "The isomer shift is against InSb, from the density at the nucleus by a straight line that is fitted to the measured shifts of 16 sites. In our tests that line put InSb itself at +0.47 mm/s, and not at zero. How well it ranks similar crystals hasn't been tested.", "Spin–orbit coupling is left out, which can move the gradients at and beside Pb and Sb. In our tests it moved some heavy elements' by next to nothing, and Bi's in Bi₂Se₃ by over half.", "The remaining notes are on the crystal's structure and ground state.", "The ground state's two gaps alone don't show whether spin–orbit coupling has inverted the bands.", "Without spin–orbit coupling, the gap in r²SCAN+rVV10 of a compound of Pb, Bi or Po can be far wider than the real one, as it is in PbTe and Bi₂Te₃.", "With spin–orbit coupling a gap in r²SCAN+rVV10 is usually too narrow, unless the bands are inverted, so it needn't be nearer the real one than the gap without."], "structure": {"cell": {"a": 4.762, "b": 10.309, "c": 8.03}, "sites": [["Na", "2a", 0, 0.1672, 0], ["Na", "2b", 0.5, 0.0691, 0.3135], ["Ba", "2a", 0, 0.4239, 0.3906], ["Pb", "2b", 0.5, 0.2948, 0.7102], ["Sb", "2a", 0, 0.1209, 0.6121], ["Sb", "2b", 0.5, 0.3478, 0.0837]], "relaxed_in": "r²SCAN+rVV10", "starting_structure": "a calculated one from the Alexandria database"}, "values": {"sites": {"Sb1": {"isomer_shift_mm_per_s": -0.05, "quadrupole_coupling_mm_per_s": 9.48, "Vzz_1e21_V_per_m2": -21.6, "asymmetry": 0.58, "Vzz_axis": "at 83° to its shortest bond (to Pb)"}, "Sb2": {"isomer_shift_mm_per_s": 0.46, "quadrupole_coupling_mm_per_s": -10.12, "Vzz_1e21_V_per_m2": 23.1, "asymmetry": 0.66, "Vzz_axis": "at 15° to its shortest bond (to Pb)"}}, "mean_isomer_shift_mm_per_s": 0.21}, "ground_state": {"method": "r²SCAN+rVV10", "program": "dft", "energy_above_hull_meV_per_atom": 29, "magnetic_order": "none"}, "notes_on_the_results": {"notes": ["By Löwdin's projections, Sb1's valence shell holds 1.69 s and 4.02 p electrons, of which the p orbital along the axis of Vzz holds 1.54 electrons, and the two across it 1.24 each on average; Sb2's valence shell holds 1.61 s and 4.03 p electrons, of which the p orbital along the axis of Vzz holds 1.13 electrons, and the two across it 1.45 each on average. These counts move charge from anions to cations, so they compare only between sites with like neighbours, and to about 0.03 electron. In our tests such counts followed large changes of a gradient, but not always those of about 10%. In a few test crystals an s electron was worth about −19 mm/s of shift, and a p electron +1."]}, "run_times": {"this_property": ["r²SCAN+rVV10 single point with electric field gradients (12 atoms, 96 k-points): 64 s on 4 vCPUs (Intel Xeon).", "r²SCAN+rVV10 single point (12 atoms, 96 k-points): 63 s on 4 vCPUs (Intel Xeon).", "Together these used 8.5 vCPU-minutes."]}}